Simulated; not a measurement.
{"formula": "CdAsO2F", "space_group": "P2_1/m", "property": "band gap", "method": {"name": "HSE06, without phonons or spin–orbit coupling, but for the values that name the coupling", "program": "dft", "known_error": "In our tests on 150 semiconductors to which it gave 1 to 4 eV, HSE06 missed the measured gap by 0.3 eV on average, and was up to about 1 eV too narrow in ionic ones."}, "notes": ["Coordinates of k are in the reciprocal axes of the conventional cell."], "values": {"band_gap_eV": 3.43, "gap_type": "indirect", "valence_top_at": "Γ", "conduction_bottom_at": "zone-boundary point k = (0, 0, 0.5)", "least_direct_gap_eV": 3.49, "least_direct_gap_at": "zone-boundary point k = (0, 0, 0.5)", "band_gap_with_spin_orbit_eV": 3.43}, "structure": {"cell": {"a": 5.581, "b": 3.874, "c": 7.049, "beta": 105.86}, "sites": [["Cd", "2e", 0.2201, 0.25, 0.4485], ["As", "2e", 0.1703, 0.25, 0.9221], ["O", "2e", 0.9355, 0.25, 0.064], ["O", "2e", 0.9921, 0.25, 0.6726], ["F", "2e", 0.5695, 0.25, 0.3688]], "relaxed_in": "r²SCAN", "starting_structure": "a calculated one from the Alexandria database"}, "ground_state": {"method": "r²SCAN", "program": "dft", "energy_above_hull_meV_per_atom": 57, "band_gap_eV": 2.66, "magnetic_order": "none"}, "notes_on_the_results": {"notes": ["Spin–orbit coupling doesn't change the gap in r²SCAN on this structure, and so is taken not to change HSE06's."]}, "run_times": {"this_property": ["HSE06 single point with band energies (10 atoms, 72 k-points, bands at 2 k-points): 20 s on 16 vCPUs (Intel Xeon).", "r²SCAN+SOC single point with band energies (10 atoms, 60 k-points, with a search for the band edges over many further k-points): 6 s on 16 vCPUs (Intel Xeon).", "Together these used 6.9 vCPU-minutes.", "Of these, the runs added for a study of the band edges with spin–orbit coupling (methods run: r²SCAN+SOC) used 96 vCPU-seconds.", "A calculation may also rest on runs that weren't added for it."]}}